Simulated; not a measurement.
{"formula": "GdFe3(BO3)4", "space_group": "R32", "property": "the elastic constants, and the bulk, shear and Young's moduli", "method": {"name": "small strains, starting from the crystal as relaxed in revPBE", "program": "our DFT code", "run_in": "revPBE", "as_run": ["Our DFT code strained the relaxed crystal, in revPBE."], "by_quantity": ["bulk modulus: revPBE, Hill's mean"], "in_general": "The cell is strained slightly along each independent direction, its atoms are relaxed, and the elastic constants are read from the stresses, in the ground state's own method and magnetic order. The moduli are Hill's means for a dense polycrystal at 0 K. They say how a perfect crystal gives at first, and nothing of when it yields or breaks. Our DFT code, VASP or ABINIT gives the forces and stresses, and our own scripts fit the constants to them. Outside our DFT code they also relax the atoms, and they correct VASP's stress for its cutoff."}, "notes": ["Our DFT code strained the relaxed crystal, in revPBE."], "values": {"bulk_modulus_in_GPa": 145, "shear_modulus_in_GPa": 49, "Young's_modulus_in_GPa": 131}, "structure": {"cell": {"a": 9.693, "c": 7.782}, "sites": [["Gd", "3a", 0, 0, 0], ["Fe", "9d", 0.5478, 0, 0], ["B", "3b", 0, 0, 0.5], ["B", "9e", 0.4499, 0, 0.5], ["O", "9e", 0.5931, 0, 0.5], ["O", "9e", 0.8564, 0, 0.5], ["O", "18f", 0.0225, 0.2102, 0.1825]], "relaxed_in": "revPBE", "starting_structure": "a measured one from the Crystallography Open Database"}, "notes_on_the_results": {"notes": ["Elastic constants in GPa (atoms relaxed under strains of about 1%, x along a and y in the plane of a and b): C₁₁ = 272, C₁₂ = 155, C₁₃ = 84.5, C₃₃ = 178, C₄₄ = 37.8, C₁₄ = 16.2.", "A polycrystal, by Hill's mean: bulk modulus 145 GPa, shear modulus 48.6 GPa, Young's modulus 131 GPa, Poisson's ratio 0.35."]}, "run_times": {"this_calculation": ["Our DFT code, revPBE relaxation in a fixed cell for the elastic constants, 5 runs (40 atoms, 50 k-points, spin-polarised): from 18 s (2 steps) to 95 s (6 steps) on 16 vCPUs, summing to 5.6 min."]}}